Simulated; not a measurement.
{"formula": "ZnGa2O4", "space_group": "Fd-3m", "property": "point defect", "of": {"defect": "F on O's site"}, "method": {"name": "HSE06 supercell at one k-point, with the atoms held where r²SCAN left them after a search in PBEsol, and corrected for its size", "program": "VASP 6.6.1, with our DFT code for the band gap and the permittivities, and pydefect 0.10.1 for the correction", "known_error": "Twenty donors' levels were 0.13 eV from measured ones on average, but the eight deeper than 0.1 eV were 0.3 off and the worst 1.2."}, "notes": ["Charges from +1 to −1 were calculated, in a supercell of 84 atoms whose images lie 10.2 Å apart. There, at one mean-value k-point, away from Γ, VASP relaxed eight defect structures with PBEsol, and then, with r²SCAN, the best at each charge that the defect held. A relaxation stops, often at its first step in the second functional, once it is predicted to gain under 4 meV more in the first or 8 meV in the second, and that gain is counted. One that runs out of steps may have up to 50 meV left. The size correction (after Kumagai and Oba) uses a static permittivity of 10.5.", "A DX centre isn't ruled out, since the search has missed that deep state of charge −1 in other such donors. Only the nearest neighbours are listed, so longer bonds may be left out.", "The remaining notes are on the crystal's structure and ground state.", "The gap in r²SCAN is typically 20 to 30% too narrow, by our tests."], "caution": "Some of these results are doubtful; see the notes after them.", "structure": {"origin_choice": 2, "cell": {"a": 8.328}, "sites": [["Zn", "8a", 0.125, 0.125, 0.125], ["Ga", "16d", 0.5, 0.5, 0.5], ["O", "32e", 0.2616, 0.2616, 0.2616]], "relaxed_in": "r²SCAN", "starting_structure": "a calculated one from the Materials Project"}, "values": {"host_band_gap_eV": 4.4, "stable_charges": [1, 0], "transition_levels": [{"charges": "+1/0", "above_valence_band_eV": 4.37, "below_conduction_band_eV": 0.03, "kind": "shallow donor"}]}, "ground_state": {"method": "r²SCAN", "program": "our DFT code", "energy_above_hull_meV_per_atom": 0, "magnetic_order": "none"}, "notes_on_the_results": {"notes": ["VASP then ran HSE06 on two of the defect's structures and on the perfect cell, with the atoms held. Those are the states that were stable in r²SCAN or might become so, and the hybrid hasn't tested any other charge. The valence-band top is the perfect cell's highest level, moved by r²SCAN's step from its k-point to the true top, and the gap of 4.4 eV is HSE06's by our DFT code.", "As the Fermi level rises through the gap, the defect's charge goes from +1 to 0. (+1/0) is shallow: no deeper state of its electron was found, and a hydrogen-like model with a calculated band mass of 0.27 free-electron masses binds it by roughly 0.033 eV. No negative state was found to be stable in the gap.", "Counting from the valence-band top, the study from r²SCAN's energies, in the same gap, has (+1/0) shallow, about 0.033 eV from the conduction-band bottom by a hydrogen-like model.", "At a charge of +1, it has 1 Zn at 2.12 Å and 3 Ga at 2.17 Å, where O had 1 Zn at 1.97 Å and 3 Ga at 1.99 Å.", "In HSE06 some of the charge is in a band at a charge of 0, so that state is left out.", "These further numbers aren't settled. A state at a charge of 0 isn't counted, since some of the charge is in a band. If it is counted, then by HSE06's own states, at +1 and 0, (+1/0) lies 0.57 eV inside the conduction band. The energy of so spread an electron depends on the cell. At its one k-point, the perfect crystal's lowest empty level lies 0.98 eV above the conduction-band bottom, and the electron gains up to 0.15 eV by exchange with itself.", "A shallow level's depth isn't the hybrid's own, since the model takes its mass and permittivity from the study in r²SCAN. HSE06 often makes so wide a gap too narrow, by a few tenths of an eV or, in the widest, by over 2 eV, so levels may lie further from one edge or both than is given, and one just inside the true gap may be missed.", "The remaining notes are on the crystal's structure and ground state.", "Learned potentials relaxed some other structures of this formula and put them higher, and DFT didn't calculate them, so one may still be lower."]}, "run_times": {"this_property": ["Our DFT code, r²SCAN single point (14 atoms, 4×4×4 k-mesh): 5 s on 4 vCPUs (Intel Xeon Platinum 8259CL).", "Our DFT code, HSE06 single point with band energies (14 atoms, 4×4×4 k-mesh, bands at 1 k-point): 22 s on 16 vCPUs (AMD EPYC).", "Our DFT code, r²SCAN single point with band energies (14 atoms, 5×5×5 k-mesh, bands at 4 k-points): 6 s on 4 vCPUs (AMD EPYC).", "Our DFT code, r²SCAN DFPT Γ-point phonons, permittivity and Born charges with their ground state (14 atoms, 4×4×4 k-mesh, 4×4×4 k-mesh for the density and further k-points of its own for the field's response): 13 s on 16 vCPUs (AMD EPYC).", "pydefect, finite-size charge corrections, 8 runs: 2 to 4 s each on 4 vCPUs, summing to 19 s.", "Its runs, timed or not, include those on the perfect crystal, and the semilocal search for the defect's structures."]}}